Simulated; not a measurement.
{"property": "capture of carriers at a defect's level", "host": "Hf₀.₅Zr₀.₅O₂ in hafnia's polar orthorhombic form, with Hf and Zr in alternate (001) planes", "formula": "HfZrO4", "space_group": "Pc", "defect": "F on a site of O next to W on a site of Hf", "symbol": "F_O–W_Hf", "level": "(+1/0)", "lies_on": "site 2 of O's 4 kinds (2 Hf and 1 Zr at a mean 2.11 Å in the crystal)", "series": ["Capture at the levels of F_O–W_Hf in Hf₀.₅Zr₀.₅O₂ in hafnia's polar orthorhombic form, with Hf and Zr in alternate (001) planes", "Capture at the (+1/0) level of F_O in Hf₀.₅Zr₀.₅O₂ in hafnia's polar orthorhombic form, with Hf and Zr in alternate (001) planes, alone and with a neighbouring defect", "Capture at the (+1/0) level of W_Hf in Hf₀.₅Zr₀.₅O₂ in hafnia's polar orthorhombic form, with Hf and Zr in alternate (001) planes, alone and with a neighbouring defect"], "method": "Every value is calculated by DFT, and not measured, in our plane-wave PAW DFT code. Each is under its method's name: the screened hybrid HSE06; DD-r²SCAN, which is r²SCAN with a share of 1/ε∞ = 0.205 of unscreened exact exchange; the middle-range hybrid HISS; or plain r²SCAN, whose gap is too narrow. The cell has 144 sites, on r²SCAN's lattice, with one mean-value k-point and smooth cutoffs centred on 510 eV (HSE06 and HISS) and 570 eV (DD-r²SCAN and r²SCAN). Each charge's start came from a search of many sites, shapes and spins in r²SCAN and HSE06, on an earlier build. HSE06 relaxed those starts. To find two states that a downhill path joins, one charge's structure is then given the other charge and relaxed. Each method relaxed both states at those spins, and followed each along the line through the minima, with closed shells kept unpolarised. Lower electronic states were searched for at both minima's structures, and not at the other points. The points take a looser SCF tolerance than the default, which moved a test's energy by under 0.2 meV. Where the carrier leaves its orbital on the defect, the difference of the two curves is extended as a straight line. Levels have Kumagai and Oba's correction (Phys. Rev. B 89, 195205), and count from that method's own band edges. The ions beyond the cell are added, as a second vibration that a point charge displaces, to the relaxation energies, Huang–Rhys factors, light, barriers and cross-sections. Cross-sections follow Alkauskas, Yan and Van de Walle (Phys. Rev. B 90, 075202), on each method's anharmonic curves. All take HSE06's electron–phonon coupling with the bands within 26 meV of the edge, uncorrected for the cell's charge, and a point charge's Sommerfeld factor at HSE06's harmonic mean mass. That analysis is by our own code. There is no spin–orbit coupling, dispersion term, vibrational entropy or narrowing of the gap by vibrations.", "lab_check": {"result": "This kind missed most of the marks that were set before it was compared with measurements. Only its levels passed. The figures are HSE06's, mostly for Si, Ge and GaN, and no gate oxide or silicon nitride was checked.", "levels": "Passed in HSE06 and DD-r²SCAN, and missed in the other two. 55 of 57 were found, and missed by 0.13 eV on average (10% of the gap), and by up to 0.67. DD-r²SCAN's missed by 0.13, HISS's by 0.18 and r²SCAN's by 0.28. Differences within a host missed by 0.14 eV, which is 90% of their mean size, though those over 0.2 eV had the right sign in 93% of pairs. The only three in oxides (Ga₂O₃ and ZnO) were all about 0.4 eV too shallow (34 to 71% of their depth). HSE06's gaps of GaN and AlN are 8% too narrow, and the other hybrids' 5 to 16% too wide. Oxides' gaps may be further off.", "relaxation_energies": "Missed. 20 were too large by 0.17 eV on average (53% of the measured mean), as an offset and not a factor, and the other hybrids' were larger still. In GaN about 0.07 eV of that comes from how the measured ones are defined. Changes within a host were good to 28%, and those over 0.1 eV had the right sign in 96% of pairs. Ten phonon energies were 37% too low, largely as they leave out the ions beyond the cell.", "light": "Missed. All 16 energies were too low, by 0.45 eV on average (17%; DD-r²SCAN's missed by 12% and HISS's by 11%) and by up to 1.3 in ZnO, though changes over 0.2 eV within a host all had the right sign. Ten widths in GaN were within 11% on average, but their order was unreliable.", "cross_sections": "Missed badly. 30 of 44 got a value. The 16 that release under three times their relaxation energy were off by a median factor of 10, and by up to 10⁵. The other 14 were off by a median factor of about 6,000, and by up to 10¹⁰ or more, nearly all too low, as were all 7 at attractive centres.", "barriers": "Missed. The cross-sections' own had a value for only 11, which missed by 0.02 eV on average, or as much as their size. Of the 16 classical barriers on the curves, 8 were under 0.1 eV, and the rest were 0.12 to 2.3 eV. So a high barrier or a small cross-section here doesn't show that the real capture is slow."}, "known_error": "A random sample, of 69 levels of 25 defects, was repeated in HSE06 in a cell about twice as large, at one k-point. In gaps over 2 eV the levels moved by 0.3% of the gap on average, the relaxation energies by 1.5% of their mean and the barriers by 5% of theirs. In narrower gaps those were 1.3%, 7% and 27%, the last mostly in a few cases. Cross-sections typically moved under twofold, but at worst by over 10⁵ (in Ge). By the later, fuller set of those repeats, about one in nine distances between the minima, and one in seven Huang–Rhys factors, moved by 10% or more. Searching 26 crossings in all coordinates changed their barriers by about 20% of their mean, and lowered 5 by over 0.1 eV. In a small cell, VASP's HSE06 repeated 172 sums of the two relaxation energies to 0.3% of their mean in the wider gaps, and to 0.5% in the narrower. In one more it ended in another electronic state, and was 55% higher. A barrier that rests on an extended curve is rough. Searching 61 defects again, with three times the random moves, found a lower state at 7 of their 183 stable charges (4%).", "definitions": "Q is the mass-weighted distance along the straight line from the higher charge's minimum (x = 0) to the lower's (x = 1). A charge's relaxation energy is its energy at the other's structure above its own minimum. Its phonon energy is from the cell's curvature along Q about that minimum, and its Huang–Rhys factor counts the phonons in its relaxation. A barrier on the curves is the least classical energy at which the two states meet, with the carrier at its band's edge. Tunnelling or a crossing off the line can make a real activation energy far lower, and a repulsive centre's field adds to it. Marcus's is (released − λ)²/4λ, for the mean relaxation energy λ, where the two are within twofold. A capture is inverted if it releases more than the final charge's relaxation energy. Light's energies are vertical ones, between the level and that band's edge. They're given where they lie in the gap and both charges keep the carrier on the defect, and don't show that it glows. A width is at half height, for a Gaussian. It takes one vibration along the line for all those in the cell, and so is narrower than they would give wherever soft and stiff ones both take part. A cross-section is for direct capture by many phonons alone, into one final structure, and is the coefficient over √(3kT/m), with the density-of-states mass. It leaves out capture through excited or hydrogen-like states, other vibrations, Auger capture and light, so a real one can be far larger. The carrier is taken to be in its band, though many oxides trap holes by themselves. A host's atom between the sites, with an empty site beside it, has sometimes just swung aside by about 1 Å, with its bonds whole. A small v is a vacancy.", "notes_with_values_in_HSE06_unless_they_name_another_method": ["In this host HSE06 traps a hole with no defect, about 0.35 eV from its band's edge. So a defect binds one only by as much as its level is deeper than that.", "Some of these results are doubtful; see the notes after them."], "band_gap_eV": {"HSE06": 5.62, "DD-r²SCAN": 6.33, "HISS": 6.49, "r²SCAN": 4.47}, "level_above_valence_band_eV": {"HSE06": 4.42, "DD-r²SCAN": 4.75, "HISS": 5.03, "r²SCAN": 3.71}, "distance_between_the_minima_u½Å": {"HSE06": 4.57, "DD-r²SCAN": 4.49, "HISS": 4.36, "r²SCAN": 4.51}, "longest_move_of_an_atom_Å": {"HSE06": 0.32, "DD-r²SCAN": 0.32, "HISS": 0.33, "r²SCAN": 0.31}, "part_of_each_relaxation_energy_from_ions_beyond_the_cell_eV": 0.29, "states": [{"charge": 1, "net_spin_μB": 2, "structure_in_HSE06": "One F lies on a 3-fold site of O, with 1 W at 2.14 Å, 1 Hf at 2.29 Å, 1 Zr at 2.31 Å and 8 O at 2.51 to 2.86 Å. One W lies on a 7-fold site of Hf, with 6 O at 2.02 to 2.21 Å and 1 F at 2.14 Å. Those two atoms are 2.14 Å apart.", "relaxation_energy_eV": {"HSE06": 1.53, "DD-r²SCAN": 1.57, "HISS": 1.6, "r²SCAN": 1.46}, "phonon_energy_meV": {"HSE06": 28, "DD-r²SCAN": 29, "HISS": 30, "r²SCAN": 28}, "Huang_Rhys_factor": {"HSE06": 47.0, "DD-r²SCAN": 48.0, "HISS": 47.0, "r²SCAN": 46.0}}, {"charge": 0, "net_spin_μB": 3, "structure_in_HSE06": "One F lies on a 3-fold site of O, with 1 W at 2.20 Å, 1 Zr at 2.28 Å, 1 Hf at 2.32 Å and 7 O at 2.52 to 2.93 Å. One W lies 0.38 Å from a 7-fold site of Hf, with 5 O at 2.04 to 2.16 Å and 1 F at 2.20 Å. Those two atoms are 2.20 Å apart.", "relaxation_is_a_rough_one_from_an_extended_curve_in": "HSE06 and r²SCAN", "relaxation_energy_eV": {"HSE06": 1.34, "DD-r²SCAN": 1.35, "HISS": 1.49, "r²SCAN": 1.02}, "phonon_energy_meV": {"HSE06": 21, "DD-r²SCAN": 22, "HISS": 24, "r²SCAN": 20}, "Huang_Rhys_factor": {"HSE06": 53.0, "DD-r²SCAN": 51.0, "HISS": 55.0, "r²SCAN": 41.0}}], "electron_capture": {"reaction": "F_O–W_Hf(+1) + e⁻ → F_O–W_Hf(0)", "centre": "attractive", "energy_released_eV": {"HSE06": 1.2, "DD-r²SCAN": 1.58, "HISS": 1.47, "r²SCAN": 0.76}, "barrier_rests_on_an_extended_curve_in": "HSE06, DD-r²SCAN, HISS and r²SCAN", "barrier_on_the_curves_eV": {"HSE06": 0.0, "DD-r²SCAN": 0.01, "HISS": 0.0, "r²SCAN": 0.03}, "Marcus's_barrier_eV": {"HSE06": 0.01, "DD-r²SCAN": 0.0, "HISS": 0.0, "r²SCAN": 0.05}, "emitted_light_eV": {"DD-r²SCAN": 0.23}, "absorbed_light_that_frees_the_carrier_eV": {"HSE06": 2.73, "DD-r²SCAN": 3.15, "HISS": 3.06, "r²SCAN": 2.22}, "doubts_on_the_cross_section": "A value over 2.4e-14 cm² passes what s-wave scattering allows at 300 K, so it only shows that the capture is very fast.", "direct_multiphonon_cross_section_at_300_K_cm²": {"HSE06": 8.8e-14, "DD-r²SCAN": 8.3e-14, "HISS": 8.1e-14, "r²SCAN": 5.2e-14}, "its_range_among_the_hybrids_in_decades": 0.0, "in_HSE06": {"coupling_eV_per_u½Å": 0.014, "coupling_taken_at": "F_O–W_Hf(0)", "Sommerfeld_factor_at_300_K": 9.2, "coefficient_at_300_K_cm³_per_s": 7.6e-07, "cross_section_cm²": {"150 K": 2e-13, "450 K": 5.2e-14}, "its_activation_energy_near_300_K_eV": -0.03}}, "hole_capture": {"reaction": "F_O–W_Hf(0) + h⁺ → F_O–W_Hf(+1)", "centre": "neutral", "energy_released_eV": {"HSE06": 4.42, "DD-r²SCAN": 4.75, "HISS": 5.03, "r²SCAN": 3.71}, "barrier_rests_on_an_extended_curve_in": "HSE06, DD-r²SCAN, HISS and r²SCAN", "barrier_on_the_curves_eV": {"HISS": "over 2.5"}, "Marcus's_barrier_eV": {"HSE06": 1.56, "DD-r²SCAN": 1.86, "HISS": 1.97, "r²SCAN": 1.22}, "emitted_light_eV": {"HSE06": 2.89, "DD-r²SCAN": 3.18, "HISS": 3.43, "r²SCAN": 2.25}, "its_width_at_0_K_eV": {"HSE06": 0.49, "DD-r²SCAN": 0.5, "HISS": 0.51, "r²SCAN": 0.48}, "absorbed_light_that_frees_the_carrier_eV": {"DD-r²SCAN": 6.1}, "direct_multiphonon_cross_section_at_300_K_cm²": {"HSE06": "under 1e-24", "DD-r²SCAN": "under 1e-24", "HISS": "under 1e-24", "r²SCAN": "under 1e-24"}, "in_HSE06": {"coupling_eV_per_u½Å": 0.0049, "coupling_taken_at": "F_O–W_Hf(0)", "Sommerfeld_factor_at_300_K": 1.0}}, "agreement_between_methods": {"the_level_lies": {"in the gap's upper half": "HSE06, DD-r²SCAN, HISS and r²SCAN"}, "the_lower_barrier_on_the_curves_is": {"the electron's": "HSE06, DD-r²SCAN, HISS and r²SCAN"}, "the_electron's_capture_is": {"not inverted": "HSE06, HISS and r²SCAN", "inverted": "DD-r²SCAN"}, "the_hole's_capture_is": {"inverted": "HSE06, DD-r²SCAN, HISS and r²SCAN"}, "range_of_λ_among_the_hybrids_as_percent_of_its_mean": 8}, "atoms_in_HSE06": {"orbital_that_takes_the_carrier": "By Löwdin's projections at x = 0.5 and one k-point, which can make like atoms differ, it has 63% on W1 (mostly d) and 6% on Zr5 (mostly d), and 2% on the half of the atoms that is furthest from the defect.", "bonds_and_near_distances_that_change_most_Å_from_+1_to_0": ["O6–W1 2.214 → 2.802", "Zr2–O6 2.164 → 2.038", "Hf2–O6 2.158 → 2.042", "Zr4–O6 2.265 → 2.153", "O3–W1 2.070 → 2.164", "O4–W1 2.070 → 2.149"], "columns": "atom | place at x = 0, in Å from the defect's middle | move to x = 1, in Å | moments at x = 0 and 1, in μB | Bader charges likewise", "nearest_atoms": ["F1 | -0.48 0.87 -0.39 | 0.04 -0.02 -0.02 | 0.04 0.05 | -0.81 -0.83", "W1 | 0.48 -0.87 0.39 | 0.20 0.10 0.15 | 1.54 2.23 | 2.52 2.08", "O1 | 0.91 0.24 2.02 | -0.03 -0.01 0.31 | 0.03 0.08 | -1.32 -1.33", "O2 | 1.63 -2.12 1.56 | 0.05 -0.06 0.08 | 0.05 0.07 | -1.33 -1.35", "O3 | 1.47 -2.12 -0.93 | -0.01 -0.01 -0.02 | 0.05 0.06 | -1.34 -1.38", "O4 | -0.96 -1.74 1.59 | 0.02 -0.02 -0.05 | 0.05 0.05 | -1.34 -1.36", "O5 | 2.07 0.25 -0.40 | 0.07 0.06 -0.05 | 0.05 0.08 | -1.34 -1.35", "O6 | -1.12 -1.68 -0.91 | -0.21 -0.18 -0.16 | 0.03 0.03 | -1.35 -1.34", "Hf1 | -2.33 2.00 0.36 | 0.00 -0.02 -0.01 | 0.00 0.01 | 2.79 2.78", "Zr1 | 0.10 2.01 -2.32 | -0.01 -0.02 0.01 | 0.01 0.01 | 2.74 2.74", "O7 | -1.21 3.21 -0.96 | 0.00 -0.01 0.00 | 0.00 0.00 | -1.39 -1.39", "O8 | -3.09 0.29 -0.41 | 0.00 -0.01 0.00 | 0.00 0.00 | -1.37 -1.38", "Zr2 | -2.55 -0.73 -2.22 | -0.02 -0.03 -0.02 | 0.01 0.01 | 2.74 2.73", "Zr3 | 2.70 -0.73 2.85 | 0.01 0.01 0.04 | 0.01 0.08 | 2.74 2.71", "Zr4 | 0.07 -3.10 -2.22 | -0.03 0.03 0.02 | 0.01 0.02 | 2.75 2.75", "Zr5 | 0.05 1.94 2.85 | -0.02 0.03 0.03 | 0.01 0.04 | 2.75 2.73", "Hf2 | -2.21 -3.08 0.32 | -0.02 -0.01 -0.01 | 0.01 0.01 | 2.79 2.78"]}, "curves_in_HSE06": {"columns": "x | Q in u½Å | the cell's energy in eV above its own minimum, of F_O–W_Hf(+1) | of F_O–W_Hf(0). Brackets mark a point that the curve leaves out, as one charge's electrons are changing their state there or before it, and a dash one that wasn't obtained.", "points": ["-0.86 | -3.91 | 2.668 | –", "-0.68 | -3.11 | 1.458 | –", "-0.49 | -2.24 | 0.647 | –", "-0.30 | -1.36 | 0.207 | (1.265)", "0.00 | 0.00 | 0.000 | (0.956)", "0.25 | 1.14 | 0.106 | 0.600", "0.50 | 2.28 | 0.378 | 0.279", "0.75 | 3.43 | 0.766 | 0.071", "1.00 | 4.57 | 1.240 | 0.000", "1.35 | 6.17 | (1.969) | 0.143", "1.72 | 7.86 | – | 0.599", "2.10 | 9.60 | – | 1.397", "2.51 | 11.45 | – | 2.595"]}, "host_crystal": {"primitive_cell_Å": ["0.0000 5.0511 0.0000", "-0.0077 0.0000 5.0781", "5.2654 0.0000 -0.0080"], "supercell_matrix": [[-2, 1, -1], [1, -2, -1], [-1, -2, 1]], "nearest_image_Å": 12.5, "means_over_directions_in_r²SCAN": {"optical_permittivity": 4.88, "static_permittivity": 23.6, "mean_longitudinal_optical_phonon_meV": 83}, "masses_of_one_band_and_valley_in_HSE06": {"electron": {"density_of_states": 1.8, "harmonic_mean": 1.8}, "hole": {"density_of_states": 2.5, "harmonic_mean": 1.7}}}, "notes_on_the_results": {"notes_with_values_in_HSE06_unless_they_name_another_method": ["In DD-r²SCAN and HISS the carrier changes its orbital on the defect between the minima. The curves keep to one orbital, so barriers beyond that change are less sure."]}, "run_times": ["HSE06 relaxation and search for lower electronic states in our DFT code, 3 runs (144 atoms): 38 to 50 s each on one H100.", "HSE06 in our DFT code: both charges' relaxations, the points of both curves, and the searches for lower electronic states (144 atoms): 249 s on one H100.", "HSE06 relaxation of the perfect supercell, and band edges in the primitive cell, in our DFT code (144 atoms): 24 s on one H200.", "HSE06 electron–phonon couplings with the band edges in our DFT code (144 atoms): 180 s on one H100.", "DD-r²SCAN in our DFT code: both charges' relaxations, the points of both curves, and the searches for lower electronic states (144 atoms): 329 s on one H100.", "DD-r²SCAN relaxation of the perfect supercell, and band edges in the primitive cell, in our DFT code (144 atoms): 31 s on one H200.", "HISS in our DFT code: both charges' relaxations, the points of both curves, and the searches for lower electronic states (144 atoms): 348 s on one H100.", "HISS relaxation of the perfect supercell, and band edges in the primitive cell, in our DFT code (144 atoms): 34 s on one H200.", "r²SCAN in our DFT code: both charges' relaxations, the points of both curves, and the searches for lower electronic states (144 atoms): 1,189 s on 32 vCPUs (AMD EPYC 9755).", "r²SCAN relaxation of the perfect supercell, and band edges in the primitive cell, in our DFT code (144 atoms): 30 s on 32 vCPUs (AMD EPYC)."]}